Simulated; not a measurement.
{"formula": "CoTaWO6", "space_group": "P4_2nm", "property": "band gap", "method": {"name": "HSE06, without phonons or spin–orbit coupling", "program": "dft", "known_error": "In our tests on 44 magnetic insulators of 3d metals, HSE06 missed the measured gap, mostly an edge of absorption, by 0.7 eV on average, and was usually too wide."}, "notes": ["Whether the gap is direct is judged in the zone of the magnetic cell, which is twice as large as the crystal's primitive cell and folds its bands.", "Spin–orbit coupling, which is left out, may change this gap.", "An atomic sphere holds only a third to three quarters of a 4d or 5d ion's spin.", "The remaining notes are on the crystal's structure and ground state.", "The gap in r²SCAN+U may be too narrow, but a U on Mo or W can also open a gap in a crystal that is really a metal.", "The magnetic orders were compared without spin–orbit coupling, which is strong on W, and can change which is lowest.", "r²SCAN+U can choose the wrong magnetic order, or give one to a crystal that really has none."], "caution": "Some of these results are doubtful; see the notes after them.", "structure": {"cell": {"a": 4.673, "c": 9.316}, "sites": [["Co", "2a", 0, 0, 0], ["Ta", "2a", 0, 0, 0.3369], ["W", "2a", 0, 0, 0.6662], ["O", "4c", 0.1923, 0.1923, 0.4979], ["O", "4c", 0.204, 0.204, 0.8247], ["O", "4c", 0.2109, 0.2109, 0.1763]], "relaxed_in": "r²SCAN+U (U = 2.3 eV on Co and 3 eV on W)", "starting_structure": "a calculated one from the Alexandria database"}, "values": {"band_gap_eV": 1.64, "gap_type": "indirect, but nearly direct", "least_direct_gap_eV": 1.65, "band_gap_with_spin_orbit_eV": null, "sizes_of_the_largest_moments_within_atomic_spheres_μB": {"Co": 2.6, "W": 0.42}}, "ground_state": {"method": "r²SCAN+U", "program": "dft", "energy_above_hull_meV_per_atom": 15, "band_gap_eV": 1.73, "band_gap_with_spin_orbit_eV": 1.67, "magnetic_order": "antiferromagnetic"}, "notes_on_the_results": {"notes": ["HSE06 can hold up moments and open a false gap in a compound of a 4d or 5d metal that is really a metal, as many ruthenates and molybdates are.", "HSE06 with spin–orbit coupling isn't set up here for magnets. The change that the coupling makes in r²SCAN+U would leave a gap of 1.57 eV, but what it does to this partly filled shell there needn't hold in HSE06.", "The remaining notes are on the crystal's structure and ground state.", "The lowest calculated mixture of competing phases rests on the fitted energy of Co, with which that metal's compounds are usually off by 0.1 eV for each of its atoms, and seldom by over 0.3. Alloys and other metal-rich compounds of Co are left out in r²SCAN+U, and one of them might lower the mixture."]}, "run_times": {"this_property": ["HSE06 single point with band energies, 3 runs (36 atoms, 32 k-points, spin-polarised): from 75 s (bands at 1 k-point) to 1.7 min (bands at 5 k-points) on 32 vCPUs (AMD EPYC), summing to 4.3 min.", "PBEsol+U single point, 2 runs (36 atoms, 9 k-points, spin-polarised): 15 to 16 s each on 4 vCPUs (AMD EPYC).", "PBEsol+U search for the lowest filling of the orbitals (36 atoms, 9 k-points, spin-polarised, light settings): 2.2 min on 4 vCPUs (AMD EPYC).", "Together these used 2.5 vCPU-hours."]}}